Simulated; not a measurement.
{"property": "core-level binding energies and their shifts (XPS)", "surface": "bare Si(100), with buckled dimers (p(2×2))", "species": "SiH2Cl2 (dichlorosilane), after a reaction on the surface. It is split into ClH2Si (bonded to the surface's Si) and Cl (bonded to the surface's Si). Within the adsorbate 1 Si–Cl bond opened.", "structure_from": "r²SCAN+rVV10 in our DFT code relaxed it, after a search with a learned potential. That search was for the whole adsorbate and met this product on the way, so other products may lie lower, and the barrier to it wasn't calculated. In that functional it lies at -2.38 eV from the clean slab and the free adsorbate.", "series": ["Core levels of the products of the adsorption of the chlorosilanes on bare Si(100), with buckled dimers (p(2×2)), changing the number of Cl", "Core levels of the products of the adsorption of the disubstituted silanes, SiH2X2, on bare Si(100), with buckled dimers (p(2×2)), changing the group X", "Core levels of the products of the adsorption of SiH2Cl2 on the bare (100) faces of group IV, changing the crystal", "Core levels of the products of the adsorption of SiH2Cl2 on Si(100), changing how the surface is ended"], "slab": "The slab was cut from the bulk crystal, with 7 atomic layers and an H-capped back. The lowest 2 layers and their H are held. Here its cell has 57 Si, 18 H and 2 Cl in all, on 1.18 nm², which makes 0.85 of the added species per nm². The p(2×2) buckling stands in for the real face's closely related c(4×2).", "definition": "A binding energy is the energy that takes one electron out of that atom's core shell, with the other electrons relaxed and the nuclei held, as in the main line of an X-ray photoelectron spectrum (XPS). It counts from the clean face's vacuum level, with the substrate's own lines held where they are on the clean face, as spectra are aligned in practice. A measured spectrum counts from the sample's Fermi level, and so lies several eV lower, so it's the distances between the lines here, the substrate's included, that compare with one. A shift is this line less the other, so that a positive one is a higher binding energy. Its initial-state part is the change in the depth of the shell's Kohn–Sham level without a hole, and its final-state part is the rest, which is negative where the hole is better screened. Satellites, multiplets and vibrations are left out.", "method": "Plane-wave PAW DFT in VASP 6.6.1, in r²SCAN, HSE06 and PBEsol, all on that one structure, with a cutoff of 450 eV, real-space projectors, Gaussian smearing of 0.05 eV, a shifted 2×2 mesh, and the Coulomb kernel cut off across the vacuum. The PAW files are Si_GW, H and Cl_GW. Each energy is the difference of two self-consistent total energies, with and without the hole (ΔSCF). The hole is spherical and has no spin, and the rest of the core is frozen. The runs have no spin. The electron leaves the slab. Our own classical correction turns the thin slab, with a hole in every cell, into a thick solid with one hole. It treats the hole as a charge in a layered dielectric (after Komsa and Pasquarello, Phys. Rev. Lett. 110, 095505, 2013), whose permittivity is the slab's own answer to a field in r²SCAN. With a hole the bands' fillings are held, with few or no empty bands, so VASP's warnings of too few bands and of their order are expected. The energy is minimised until a step gains under 3 meV, or for at most 16 steps (twice, if those still gain over 30), in PBEsol from the ground state's orbitals, and then in each other functional from the last one's. That aims at the state which grows out of the ground state, though where the hole pulls an empty level down, electrons can drift into it. HSE06 took one point of that mesh, plus r²SCAN's change from there to the whole mesh. Charges are Bader's, from critic2, and count the hole's own. They're only a rough guide to a shift, since a hole makes its atom's basin swell, and the border between two atoms of one element moves easily. So a species' gain of Bader electrons overstates what the hole draws from the slab, most of all where its atom is bonded to the surface. A bond here is a distance within about 0.4 Å of the sum of two covalent radii. For H that is 0.3 Å, so a line's fragment may be named without an H that bridges to the surface.", "scale": "The calculation gives only differences, so each functional is made to match one measured line of each element, which no shift depends on: Si 2p3/2 at 107.1 eV in SiH4 gas (our estimate from the 107.3 eV that Ozaki et al., 2016 give for Si 2p, which we take for the doublet's centre); Cl 2p3/2 at 207.39 eV in HCl gas (as given by Beach, 1985).", "known_errors": "Our lab check was on bare and ended faces of Si, Ge, diamond and SiC, small organic molecules on Si and Ge, and bare III–V faces. r²SCAN missed 31 measured shifts between two lines of one element in one sample by 0.12 eV on average, or 25% of their mean size (HSE06 by 0.12 eV and PBEsol by 0.14 eV), and by 0.6 at most, and had the right sign in 24 of the 25 of 0.2 eV or more. It missed 6 distances between lines of unlike elements by 0.17 eV on average, or 0.06% (HSE06 by 0.16 eV and PBEsol by 0.24 eV), and by 0.3 at most. In a change of those from one species or surface to another it missed by 0.23 eV, or 25% of the changes' mean size. That met our own marks. It had no case like this one, with such a species on this sort of substrate, so these values' errors may be larger. On the molecules by which we chose the PAW files, r²SCAN's shifts differed on average from those of all-electron PySCF, whose whole core relaxes, by 0.18 eV for Si (7%; 6 molecules; 0.11 eV in the final-state part alone) and 0.09 eV for Cl (3%; 7 molecules; 0.03 eV in the final-state part alone). In tests on a few insulators and semiconductors, a line moved by 0.03 eV on average and 0.16 at most with the holes twice as far apart, at the same coverage (21 holes, in PBEsol); by 0.03 eV on average and 0.10 at most with a thicker slab (9 holes, in PBEsol); by 0.01 eV on average and 0.08 at most with a finer k-mesh (15 holes, in PBEsol); by 0.03 eV on average and 0.13 at most with a cutoff of 600 eV and exact projectors (9 holes, in r²SCAN). No shift of a surface species from a free molecule was checked against measurements, and such a one also has the error of the face's vacuum level. The lines are for this coverage, and include the field of the species in the other cells. In three PBEsol tests outside metals, a quarter of the coverage moved a line by 0.14 to 0.37 eV, or 14 to 27% of the species' change to the vacuum level. A line also depends on its structure: bonds 0.02 Å shorter moved one molecule's Hf 4f by 0.22 eV.", "substrate": {"about": "Its own lines are of a hole on one atom near the clean slab's middle, which is only 4 Å under its outermost atoms, moved by their initial-state shifts to the mean of that element's atoms there.", "binding_energy_eV": {"Si 2p3/2": {"r²SCAN": 104.24, "HSE06": 104.29, "PBEsol": 104.34}}, "standard_deviation_of_those_atoms'_levels_in_r²SCAN_eV": {"Si": 0.17}, "electronic_permittivity_in_the_slab's_middle_in_r²SCAN": 12.5, "change_of_the_vacuum_level_from_the_clean_face's_in_r²SCAN_eV": 0.02}, "lines": [{"line": "Si 2p3/2", "atom": "Si1", "which_is": "Si in ClH2Si, bonded to 2 H and Cl, and to Si of the surface", "atoms_like_it_with_itself": 1, "bond_lengths_ang": {"H": [1.48, 1.48], "Cl": [2.08], "surface Si": [2.33]}, "height_over_the_clean_face's_outermost_heavy_atom_ang": 1.9, "binding_energy_eV": {"r²SCAN": 106.03, "HSE06": 106.06, "PBEsol": 105.91}, "shifts": [{"from": "the substrate's own line", "eV": {"r²SCAN": 1.78, "HSE06": 1.76, "PBEsol": 1.57}, "initial-state_part_in_r²SCAN_eV": 0.68, "final-state_part_in_r²SCAN_eV": 1.1}, {"from": "free SiH2Cl2's Si bonded to 2 H and 2 Cl", "eV": {"r²SCAN": -2.82, "HSE06": -2.83, "PBEsol": -2.82}, "initial-state_part_in_r²SCAN_eV": -0.57, "final-state_part_in_r²SCAN_eV": -2.25}], "in_r²SCAN": {"bader_charge_without_and_with_the_hole_e": [1.92, 0.98], "species'_gain_of_bader_electrons_with_the_hole": 0.79, "correction_for_the_hole's_images_already_included_eV": 2.7}}, {"line": "Cl 2p3/2", "atom": "Cl2", "which_is": "Cl, bonded to Si of the surface", "atoms_like_it_with_itself": 1, "bond_lengths_ang": {"surface Si": [2.08]}, "height_over_the_clean_face's_outermost_heavy_atom_ang": 1.7, "binding_energy_eV": {"r²SCAN": 204.06, "HSE06": 204.0, "PBEsol": 203.99}, "shifts": [{"from": "free SiH2Cl2's Cl bonded to Si", "eV": {"r²SCAN": -2.4, "HSE06": -2.44, "PBEsol": -2.46}, "initial-state_part_in_r²SCAN_eV": -0.1, "final-state_part_in_r²SCAN_eV": -2.3}], "in_r²SCAN": {"bader_charge_without_and_with_the_hole_e": [-0.77, -0.03], "species'_gain_of_bader_electrons_with_the_hole": 0.11, "correction_for_the_hole's_images_already_included_eV": 2.6}}, {"line": "Cl 2p3/2", "atom": "Cl3", "which_is": "Cl in ClH2Si, bonded to Si", "atoms_like_it_with_itself": 1, "bond_lengths_ang": {"Si": [2.08]}, "height_over_the_clean_face's_outermost_heavy_atom_ang": 1.7, "binding_energy_eV": {"r²SCAN": 204.64, "HSE06": 204.6, "PBEsol": 204.55}, "shifts": [{"from": "free SiH2Cl2's Cl bonded to Si", "eV": {"r²SCAN": -1.81, "HSE06": -1.83, "PBEsol": -1.91}, "initial-state_part_in_r²SCAN_eV": 0.12, "final-state_part_in_r²SCAN_eV": -1.93}], "in_r²SCAN": {"bader_charge_without_and_with_the_hole_e": [-0.77, -0.01], "species'_gain_of_bader_electrons_with_the_hole": 0.52, "correction_for_the_hole's_images_already_included_eV": 2.73}}, {"line": "Si 2p3/2", "atom": "Si4", "which_is": "surface Si bonded to 3 Si, and to Si of the species", "atoms_like_it_with_itself": 1, "bond_lengths_ang": {"Si": [2.36, 2.36, 2.41], "species Si": [2.33]}, "height_over_the_clean_face's_outermost_heavy_atom_ang": -0.3, "binding_energy_eV": {"r²SCAN": 104.42, "HSE06": 104.5, "PBEsol": 104.5}, "shifts": [{"from": "the substrate's own line", "eV": {"r²SCAN": 0.17, "HSE06": 0.2, "PBEsol": 0.16}, "initial-state_part_in_r²SCAN_eV": 0.06, "final-state_part_in_r²SCAN_eV": 0.11}], "in_r²SCAN": {"bader_charge_without_and_with_the_hole_e": [0.14, -1.49], "correction_for_the_hole's_images_already_included_eV": 2.41}}, {"line": "Si 2p3/2", "atom": "Si5", "which_is": "surface Si bonded to 3 Si, and to Cl of the species", "atoms_like_it_with_itself": 1, "bond_lengths_ang": {"Si": [2.36, 2.36, 2.41], "species Cl": [2.08]}, "height_over_the_clean_face's_outermost_heavy_atom_ang": -0.3, "binding_energy_eV": {"r²SCAN": 105.1, "HSE06": 105.17, "PBEsol": 105.12}, "shifts": [{"from": "the substrate's own line", "eV": {"r²SCAN": 0.86, "HSE06": 0.87, "PBEsol": 0.78}, "initial-state_part_in_r²SCAN_eV": 0.64, "final-state_part_in_r²SCAN_eV": 0.22}], "in_r²SCAN": {"bader_charge_without_and_with_the_hole_e": [0.66, -0.52], "correction_for_the_hole's_images_already_included_eV": 2.38}}], "agreement_of_the_functionals": {"shifts_whose_sign_they_agree_on": 6, "shifts_whose_sign_they_disagree_on": 0, "their_mean_span": "0.08 eV, or 5% of the shifts' mean size"}, "clean_face's_top_atoms'_binding_energies_in_r²SCAN_eV": ["Si bonded to 3 Si, 0.0 Å deep: 103.74", "Si bonded to 4 Si, 1.5 Å deep: 104.27", "Si bonded to 3 Si, 0.7 Å deep: 104.46"], "structure": {"about": "In Å, with z along the outward normal. The atoms with lines are numbered, and the rest of the species and the slab's nearest atoms follow.", "cell_ang": [[10.872, 0.0, 0.0], [0.0, 10.872, 0.0], [0.0, 0.0, 22.0]], "atoms": ["Si1 0.00 0.00 0.00", "Cl2 2.86 -2.79 -0.22", "Cl3 -1.58 1.34 -0.20", "Si4 0.67 -0.61 -2.15", "Si5 2.38 -2.31 -2.19", "H -0.51 -1.16 0.77", "H 1.07 0.69 0.76", "Si -1.14 -1.46 -3.38", "Si 1.53 1.21 -3.37", "Si 1.35 -4.10 -3.33", "Si 4.17 -1.28 -3.33", "Si 2.85 -0.08 -4.86", "Si 0.15 -2.79 -4.87", "Si -3.29 3.36 -2.57"]}, "run_times": ["the ground state of a slab in VASP, in PBEsol and then r²SCAN, with its answer to a field (77 atoms): 442 s on 16 vCPUs (AMD EPYC).", "the ground state of a slab in VASP, in PBEsol and then r²SCAN and then HSE06 (77 atoms): 299 s on 16 vCPUs (AMD EPYC).", "a core hole of a slab in VASP, in PBEsol and then r²SCAN, 5 runs (77 atoms): 169 to 251 s each on 16 vCPUs (AMD EPYC).", "a core hole of a slab in VASP, in PBEsol and then r²SCAN and then HSE06, 5 runs (77 atoms): 320 to 540 s each on 16 vCPUs (AMD EPYC, Intel Xeon)."]}